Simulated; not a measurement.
{"formula": "Al2SiO5", "space_group": "Pnma", "property": "point defect", "of": {"defect": "Al vacancy", "site": ["Al", "4a", 0, 0, 0]}, "method": {"name": "r²SCAN supercell at one k-point, searched from several starting structures in PBEsol, corrected for its size, and set against HSE06's band edges", "program": "VASP 6.6.1, with our DFT code for the band edges and the permittivity, and pydefect 0.10.1 for the correction", "known_error": "This sort of defect wasn't checked systematically, but donors' levels deeper than 0.1 eV were 0.4 eV from measured ones on average, and anion vacancies' 0.6 eV, and localised holes were up to 0.8 eV too deep; formation energies were 0.5 eV off for Schottky and Frenkel pairs, nearly all in halides, and a like calculation of neutral oxygen vacancies was 0.8 eV off."}, "notes": ["At a charge of −1 or above, the vacancy's holes can bond the anions around it in many ways. So further starting structures brought those anions together, or moved one towards the empty site. The most promising new structures, if any, were also relaxed in r²SCAN, and count where it finds them clearly lower. A still lower one isn't ruled out.", "The remaining notes are on the crystal's structure and ground state.", "The gap in r²SCAN is typically 20 to 30% too narrow, by our tests."], "caution": "Some of these results are doubtful; see the notes after them.", "structure": {"cell": {"a": 7.68, "b": 5.767, "c": 7.499}, "sites": [["Al", "4a", 0, 0, 0], ["Al", "4c", 0.1549, 0.25, 0.3575], ["Si", "4c", 0.3403, 0.25, 0.8464], ["O", "4c", 0.0017, 0.25, 0.5231], ["O", "4c", 0.0665, 0.25, 0.1431], ["O", "4c", 0.4091, 0.25, 0.6399], ["O", "8d", 0.2227, 0.0143, 0.8742]], "relaxed_in": "r²SCAN", "starting_structure": "a measured one from the Crystallography Open Database"}, "values": {"host_band_gap_eV": 7.07, "stable_charges": null, "transition_levels": [{"charges": "-1/-2", "above_valence_band_eV": null, "below_conduction_band_eV": null}, {"charges": "-2/-3", "above_valence_band_eV": 4.05, "below_conduction_band_eV": 3.02, "kind": "hole localised at the defect"}], "formation_energy_with_fermi_level_at_valence_band_top_eV": {"+2": 5.55, "+1": 6.31, "-1": null, "-2": 10.72, "-3": 14.77}, "formation_energy_with_fermi_level_in_mid_gap_eV": 3.65, "growth_for_these_energies": {"favours_the_defect": "most", "chemical_potentials_from_elements_at_0_K_eV": {"Al": -6.63}, "in_equilibrium_with": ["O₂ gas at 1000 K and 1 bar", "solid SiO₂ from the Materials Project"]}, "opposite_growth": {"chemical_potentials_from_elements_at_0_K_eV": {"Al": -1.47}, "in_equilibrium_with": ["elemental Si", "solid Al₂O₃ from the Materials Project"], "adds_to_formation_energy_eV": 5.16}, "unpaired_electrons": {"-2": 1, "-3": 0}, "capture_of_a_carrier": {"charge_before": -2, "captures": "electron", "zero_phonon_line_eV": 3.02, "relaxation_energy_eV": 1.47, "mean_phonon_energy_meV": 77, "huang_rhys_factor": 19.1, "classical_barrier_to_nonradiative_capture_eV": 0.4, "emission_peak_if_radiative_eV": 1.54, "emission_width_at_300_K_eV": 0.84}}, "ground_state": {"method": "r²SCAN", "program": "our DFT code", "energy_above_hull_meV_per_atom": 0, "magnetic_order": "none"}, "notes_on_the_results": {"notes": ["Charges from +3 to −3 were calculated, in a supercell of 64 atoms whose images lie 9.5 Å apart. There, at one mean-value k-point, away from Γ, VASP relaxed 61 defect structures with PBEsol, and then, with r²SCAN, the best at each charge that the defect held. A relaxation stops, often at its first step in the second functional, once it is predicted to gain under 4 meV more in the first or 8 meV in the second, and that gain is counted. One that runs out of steps may have up to 50 meV left. The size correction (after Kumagai and Oba) uses a static permittivity of 6.5 to 7.5 by axis. Of two sites it is on the one that is lowest at a charge of −3, by 0.69 eV in PBEsol. Its other charges were started only there, and on another site its levels may differ.", "Aligned by the mean electrostatic potential, HSE06's valence-band top lies 0.90 eV below r²SCAN's, and its conduction-band bottom 0.20 eV above r²SCAN's, whose gap is 5.97 eV with the supercell's settings. Unless it is said below, a deep level stays put while those edges move, so its depth changes by that edge's shift.", "The level (−1/−2) isn't given: a further hole may well be held like the one before it, but this method can't show how deeply. At the level (−2/−3) the hole is localised on a single O (one with 2 Al neighbours). Its energy is taken from the orbital that it empties, in the distorted cell with that orbital filled, since r²SCAN would spread it out, and moves with the valence-band top from r²SCAN to HSE06.", "At a charge of −3, its 6 nearest O (at first 1.87 to 1.95 Å away) move by 0.1 to 0.3 Å outwards. At a charge of +1, one O atom nearby moves 1.7 Å, into the empty site, and then has 2 O at 1.38 to 1.67 Å. At a charge of +2, with one unpaired electron and 72% of the atoms' spin on one O, one O atom nearby moves 1.7 Å, into the empty site, and then has 1 O at 1.36 Å. At a charge of −2 the defect has the localised hole. 87% of its orbital is on one O. The O's 2 bonds to Al, of 1.66 to 1.74 Å, lengthen by 0.13 Å.", "At a charge of −2 the defect can capture an electron from the conduction-band bottom, which frees 3.02 eV. The atoms then move, by 1.8 amu^½ Å in mass-weighted distance, and give 1.47 eV to phonons, so the emission peaks at 1.54 eV. Of that relaxation, 0.49 eV is the correction for the cell's size, mostly for the ions' polarisation beyond it. The motion and its forces are only those within the cell. By the forces that set off that motion, the phonons' mean energy is 77 meV, and so the Huang–Rhys factor is 19. That makes the band 0.80 eV wide at half its height in the cold, and 0.84 eV at 300 K. The two states' parabolas cross 0.40 eV up, which is the classical barrier to capture without light. Any error in HSE06's gap passes into these energies. Stiff modes rule the phonons' mean energy, so the Huang–Rhys factor is a lower bound. In our tests in GaN, this method's emission peaks were 0.15 to 0.9 eV too low.", "These further numbers aren't settled. A state at a charge of −1 isn't counted, since this method can't put a further, loosely held hole on the same footing as the trapped first one. If it is counted, then by r²SCAN's own states, at +3, +2, +1, 0, −1, −2 and −3, without the trapped one, (+1/−1) lies 1.35 eV above the valence-band top, and (−1/−2) lies 2.55 eV above the valence-band top.", "By this method a hole also traps itself in the perfect crystal, by 1.06 eV, so no more than the rest of its depth binds it to the defect. Whether a charge more positive than −1 is stable isn't known, since that turns on an energy that this method can't give.", "These numbers aren't settled, and are only for information. The charges that came out stable are +2, +1, −2 and −3. With the Fermi level at the valence-band top, the formation energy came out at 8.12 eV at a charge of 0 and 10.47 eV or less at −1. A bound isn't a run's energy, but that of the next charge with a weakly bound carrier added. Counted from the valence-band top, the runs put the level (+2/+1) at 0.77 eV and the level (+1/−2) at 1.47 eV.", "O₂ is taken as no richer than at 1000 K and 1 bar, and all else is at 0 K. With the Fermi level less than 2.15 eV below the conduction-band bottom its energy is below zero, so it would form until it had pushed the Fermi level back.", "The size correction reaches 3.8 eV, so the energy at a charge of −3 is less sure. Only the nearest neighbours are listed, so longer bonds may be left out. HSE06 often makes so wide a gap too narrow, by a few tenths of an eV or, in the widest, by over 2 eV, so levels may lie further from one edge or both than is given, and one just inside the true gap may be missed. The edges' error also passes into the formation energies of charged states, and of those with a shallow or localised carrier.", "Another form of this crystal is 5 meV per atom lower, so this one may be unstable to a distortion that this supercell can't hold."]}, "run_times": {"this_property": ["Our DFT code, r²SCAN single point (32 atoms, 36 k-points): 11 s on 4 vCPUs (AMD EPYC).", "Our DFT code, HSE06 single point with band energies (32 atoms, 16 k-points, bands at 2 k-points): 62 s on 16 vCPUs (AMD EPYC).", "Our DFT code, r²SCAN single point with band energies (32 atoms, 54 k-points, bands at 4 k-points): 15 s on 4 vCPUs (AMD EPYC).", "Our DFT code, r²SCAN DFPT Γ-point phonons, permittivity and Born charges with their ground state (32 atoms, 36 k-points, further k-points of its own for the field's response): 47 s on 16 vCPUs (AMD EPYC).", "pydefect, finite-size charge corrections, 71 runs: 2 to 4 s each on 4 vCPUs, summing to 2.9 min.", "Its runs, timed or not, include those on the perfect crystal, and any on an element, but not those behind its hull of competing phases."]}}